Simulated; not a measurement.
{"formula": "BaCeV2O8", "space_group": "P-3m1", "property": "spin–orbit splittings at the band edges", "method": {"name": "r²SCAN with spin–orbit coupling", "program": "dft", "known_error": "In our tests on 11 semiconductors with no atom heavier than tellurium, r²SCAN's split-off energies were typically 5% under the measured ones (in Carrier and Wei, arXiv:cond-mat/0403409), while its gaps are usually too narrow, and its spin splittings have had only one test against measurement (Sakano et al., arXiv:1205.3005)."}, "notes": ["The bands, and so the gap, were made self-consistent with spin–orbit coupling, with no atom moved.", "The crystal has an inversion, which with time reversal keeps every level twofold, so no band's spins are split.", "The remaining notes are on the crystal's structure and ground state.", "In our tests on thirteen oxides of pentavalent V, the gap in r²SCAN was from 13% narrower than the measured one to 30% wider, and more often wider."], "structure": {"cell": {"a": 5.722, "c": 7.555}, "sites": [["Ba", "1a", 0, 0, 0], ["Ce", "1b", 0, 0, 0.5], ["V", "2d", "1/3", "2/3", 0.2303], ["O", "2d", "1/3", "2/3", 0.0133], ["O", "6i", 0.1675, 0.8325, 0.3028]], "relaxed_in": "r²SCAN", "starting_structure": "a calculated one from the Alexandria database"}, "values": {"r²SCAN_gap_without_the_coupling_eV": 2.18, "r²SCAN_gap_with_the_coupling_eV": 2.1, "valence_top_at": "Γ", "conduction_bottom_at": "L", "valence_spin_splitting_meV": 0, "valence_spin_splitting_coefficient_α_eV_Å": 0, "conduction_spin_splitting_meV": 0, "conduction_spin_splitting_coefficient_α_eV_Å": 0}, "ground_state": {"method": "r²SCAN", "program": "dft", "energy_above_hull_meV_per_atom": 30, "magnetic_order": "none"}, "notes_on_the_results": {"notes": ["Without the coupling, the conduction edge at A has three levels within 160 meV. With it, the second pair of levels there lies 154 meV higher than the first, and the third 264 meV higher. The closest fit to one threefold level has a split-off energy of 147 meV, with the reverse of the coupling's sign in p orbitals. That doesn't count as a value, since they may be unrelated f levels of Ce.", "Without the coupling, the valence edge isn't a threefold level that lies clear of the other bands, so it gets no split-off energy."]}, "run_times": {"this_property": ["r²SCAN+SOC single point with band energies (12 atoms, 48 k-points, with a search for the band edges over many further k-points): 13 s on 16 vCPUs (Intel Xeon)."]}}